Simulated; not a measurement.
{"step": "CH3CCHC(CH2)O* → CH2CCHC(CH2)O* + H*", "face": "η₂-CuAl(001)", "about": "Part of a network of reactions for the thermal atomic layer deposition of CuAl on itself. The slab was cut from the crystal at rev-vdW-DF2's lattice (a = 12.064, b = 4.085, c = 6.914 Å), and is 11.3 Å thick, with its lowest 70% of atoms held and Al and Cu outermost. That cell is monoclinic, with β = 124.9°. In rev-vdW-DF2 it had the lowest surface energy of 43 endings of 6 low-index faces that aren't polar, each in its smallest cell, at chemical potentials midway between those of the film's equilibria with its two neighbouring solids. In rev-vdW-DF2's tests of this slab with Cl, CO and an adatom, a finer k-mesh than the energies' moved an energy of adsorption by up to 0.02 eV (1.6%), a wider cell (where the site was the same) by 0.01 eV (1.1%), and more held layers by 0.05 eV (3.6%), where the percentages are of those energies' mean size. The film is taken to be this form of the crystal, though it may grow in another, or be amorphous.", "method": "Plane-wave PAW DFT in our DFT code. rev-vdW-DF2 made the structures and vibrations, from starts that learned potentials proposed, and r²SCAN+rVV10, optB88-vdW and RPBE are single points on those structures. optB88-vdW is close kin to rev-vdW-DF2, so their agreement shows little, and RPBE has no dispersion, so it binds large fragments too weakly. A star marks what is adsorbed. Each fragment is alone in its cell on a clean face, where a film that grows is crowded and rough. Energies are electronic, with no zero-point energy unless they say so. The slab is Al60Cu55, with its lowest 80 atoms held, in a cell of 1.23 nm² by 27.5 Å, with a dipole correction. Its k-mesh is 2×2 shifted for structures and 3×3 shifted for energies, which are extrapolated from a Gaussian smearing of 0.2 eV. Each energy had a search for lower electronic states. rev-vdW-DF2's also tested for a magnet, and the other methods have spin only where it found one. Wavenumbers are with the slab held still, so by the reduced mass the stretch of a bond to one of its atoms is too low, by up to about half where that atom is much the lighter. Reactants and products are each at their lowest found, and apart, from runs that aren't among those timed here. Atoms count as bonded within 1.22 times the sum of their covalent radii plus 0.1 Å, and hollows of different stacking aren't told apart.", "search": "The learned potential PET-MAD began 18 scans and 40 guesses with the bonds half made, and refined the lowest, which it also tried at 24 other places. Another learned potential climbed from 32 copies of the lowest tops. DFT tried 3 of the lowest paths, and a lower one may exist. Moves between sites and conformers are taken to be faster than the step. One calculator jumped between all these structures, which is the likely cause of any warning on its trajectory's energy.", "known_errors": ["Against 15 barriers of small molecules on Ru, Rh, Ir and NiAl, derived from measurements (three are those of functionals that match molecular beams, one of them RPBE), the mean absolute error was 0.41 eV (46% of the mean size) in rev-vdW-DF2, 0.50 (55%) in r²SCAN+rVV10, 0.35 (39%) in optB88-vdW and 0.16 (18%) in RPBE. On average rev-vdW-DF2 put the 7 from the gas 0.56 eV (77%) too low, the 5 splittings on the surface 0.29 eV (31%) too low and the 3 recombinations 0.28 eV (22%) too high. In rev-vdW-DF2, 29 differences between them of over 0.2 eV (0.87 on average) were 58% off, and 86% had the right sign. So rev-vdW-DF2 missed our pass mark (0.2 eV and 25%, with differences under 50% off and 85% right in sign). RPBE met it. Trends between faces are barely tested. No measured case had a halogen, a precursor or a large ligand, or was on Mo or a silicide.", "A random 162 steps were searched again on PET-MAD alone, about three times as hard and from another seed. In rev-vdW-DF2 its top was over 0.1 eV lower (about 14% of a typical barrier) in 24, and that much higher in 11. Only 10 of the lower ones were converged saddles that lead to the products, and those were at most 0.5 eV lower.", "As a test of the program alone, VASP made r²SCAN+rVV10 single points on the same structures for 1099 steps of smaller fragments without spin. Its barriers differed from our DFT code's by a mean 0.004 eV (0.6% of their mean size), and by at most 0.03."], "outcome": "The top is a saddle that was converged on DFT's forces, with a negative curvature along its mode. DFT relaxations from its two sides gave the structures before and after it. Those could stop at 0.05 eV/Å, so either may be a shelf and no true minimum.", "top_above_the_reactants_eV": {"rev-vdW-DF2": 1.38, "r²SCAN+rVV10": 1.41, "optB88-vdW": 1.5, "RPBE": 1.63, "range": "0.25 eV, 17% of their mean size (0.12 eV without RPBE)"}, "reaction_energy_eV": {"rev-vdW-DF2": 0.37, "r²SCAN+rVV10": 0.44, "optB88-vdW": 0.35, "RPBE": 0.69, "range": "0.34 eV, 74% of their mean size (0.09 eV without RPBE)", "signs": "agree"}, "rates": {"about": "By transition-state theory, at kT/h over the highest in free energy of the top and the two sides, with no tunnelling, diffusion or count of equivalent paths. Where two fragments meet, a constant is per site, and is to be multiplied by both coverages. The adsorbate's atoms vibrate harmonically on a rigid slab, with imaginary modes and those under 50 cm⁻¹ raised to that, which understates the entropy of what is loosely bound.", "°C": [200, 300, 400], "forward": {"rev-vdW-DF2_zero_point_change_to_the_top_eV": -0.19, "rev-vdW-DF2_prefactor_over_the_top_at_300_°C_per_s": "9.4e+11", "log10_rate_constant_per_s": {"rev-vdW-DF2": [-0.7, 1.5, 3.1], "r²SCAN+rVV10": [-1.0, 1.3, 2.9], "optB88-vdW": [-2.0, 0.4, 2.2], "RPBE": [-3.4, -0.7, 1.2], "range": [2.7, 2.2, 1.9], "range_without_RPBE": [1.3, 1.1, 0.9]}}, "backward": {"rev-vdW-DF2_zero_point_change_to_the_top_eV": -0.04, "rev-vdW-DF2_prefactor_over_the_top_at_300_°C_per_s": "5.3e+12", "log10_rate_constant_per_s": {"rev-vdW-DF2": [2.4, 4.2, 5.5], "r²SCAN+rVV10": [2.7, 4.5, 5.7], "optB88-vdW": [0.9, 3.0, 4.4], "RPBE": [3.0, 4.7, 5.9], "range": [2.1, 1.7, 1.5], "range_without_RPBE": [1.8, 1.5, 1.3]}}}, "in_rev-vdW-DF2": {"apart": {"CH3CCHC(CH2)O*": "C to 1 Al (×2); O to 1 Al", "CH2CCHC(CH2)O*": "C to 1 Al (×2); C to 1 Al and 1 Cu; C to 1 Cu; O to 1 Al", "H*": "H to 1 Al"}, "along_the_path": {"before": {"eV_against_the_top_on_the_structures_mesh": -0.91, "parting_C9–H11_Å": 1.11, "bonded": "C to 1 Al (×2); O to 1 Al; C to 1 Al and 1 Cu"}, "top": {"eV_against_the_top_on_the_structures_mesh": 0.0, "parting_C9–H11_Å": 1.58, "bonded": "C to 1 Al (×3); O to 1 Al; C to 1 Al and 1 Cu; H to 1 Al"}, "after": {"eV_against_the_top_on_the_structures_mesh": -0.58, "parting_C9–H11_Å": 2.55, "bonded": "C to 1 Al (×3); O to 1 Al; C to 1 Al and 1 Cu; H to 1 Al and 1 Cu"}}, "at_the_top": {"bonds_to_the_slab_Å": {"C1–Al(s)": [2.13], "O5–Al(s)": [1.81], "C6–Al(s)": [2.22], "C8–Cu(s)": [1.97], "C8–Al(s)": [2.46], "C9–Al(s)": [2.54], "H11–Al(s)": [1.9]}, "own_bonds_Å": {"C1–C4": 1.42, "C4–O5": 1.31, "C4–C6": 1.46, "C6–C8": 1.45, "C8–C9": 1.42}, "bader_charge_e": -2.15, "bader_charges_e": {"C1": -0.48, "C4": 0.67, "O5": -1.35, "C6": -0.4, "C8": -0.3, "C9": -0.17}, "work_function_eV": {"clean": 4.09, "with_it": 4.03}, "d_band_centre_of_the_bonded_atoms_when_clean_eV": -3.45, "largest_move_of_a_slab_atom_Å": 0.39, "wavenumbers_cm-1": "1160i 118 154 160 242 261 302 345 350 418 457 522 559 613 657 718 761 865 880 897 963 995 1016 1126 1172 1190 1278 1324 1373 1426 1438 2938 2940 3000 3002 3081", "structure_Å": "C1 0.00 0.00 2.20; H2 1.02 0.05 2.61; H3 -0.69 0.75 2.61; C4 -0.52 -1.32 2.04; O5 0.35 -2.27 1.78; C6 -1.95 -1.59 2.10; H7 -2.47 -1.01 2.88; C8 -2.47 -2.89 1.74; C9 -3.72 -3.29 2.29; H10 -4.03 -4.34 2.17; H11 -4.74 -2.49 1.39; H12 -4.09 -2.85 3.22; Al(s) 0.36 0.51 0.17; Al(s) 0.53 -3.14 0.21; Al(s) -2.81 -1.08 0.11; Cu(s) -1.94 -3.46 -0.07; Al(s) -4.36 -3.49 -0.17"}}, "run_times": ["a search for a fragment's poses with the learned potential PET-MAD (127 atoms): 1,278 s on 16 vCPUs (Intel Xeon).", "a search for a step's saddles with the learned potential PET-MAD (127 atoms): 2,181 s on 16 vCPUs (Intel Xeon).", "rev-vdW-DF2 search for a saddle and its ends in our DFT code, with the learned potential PET-MAD choosing the steps (127 atoms): 1,183 s on 16 vCPUs (Intel Xeon).", "rev-vdW-DF2 relaxation of a slab in our DFT code (115 atoms): 109 s on 16 vCPUs (Intel Xeon).", "rev-vdW-DF2 single point on a slab in our DFT code, with a search for lower electronic states, 3 runs (115 to 127 atoms): 61 to 696 s each on 16 vCPUs (AMD EPYC, Intel Xeon).", "r²SCAN+rVV10 single point on a slab in our DFT code, with a search for lower electronic states, 2 runs (115 to 127 atoms): 171 to 272 s each on 16 vCPUs (AMD EPYC).", "optB88-vdW single point on a slab in our DFT code, with a search for lower electronic states, 2 runs (115 to 127 atoms): 80 to 266 s each on 16 vCPUs (AMD EPYC, Intel Xeon).", "RPBE single point on a slab in our DFT code, with a search for lower electronic states, 2 runs (115 to 127 atoms): 43 to 70 s each on 16 vCPUs (AMD EPYC).", "searches for saddles and their ends with a learned potential, and not DFT (127 atoms): 21 s on one shared H100.", "rev-vdW-DF2 force constants of an adsorbate by finite differences in our DFT code, 2 runs (127 atoms): 713 to 2,150 s each on 16 vCPUs (AMD EPYC, Intel Xeon)."]}